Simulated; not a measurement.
{"formula": "Fe31Si12", "space_group": "P321", "property": "relaxed structure and formation energy", "method": {"name": "r²SCAN", "program": "dft", "known_error": "On magnetic metals in our tests, it missed measured formation enthalpies by 0.08 eV per atom and volumes by 2% on average. Its competing phases and elements may have used any of our builds. Put on one zero, their energies agreed within 0.13 meV per atom in nine of ten, but about one magnetic run in fifty ended in another state."}, "notes": ["A learned potential took the relaxation's first steps, and DFT finished it. No distortion of lower symmetry was looked for, except any that an order of spins or orbitals brings, so the crystal may be unstable against one.", "The hull is built from a list of measured and predicted phases of these elements, in the same method. Most of those were relaxed by a learned potential and then loosely by DFT, which in a few left the potential's cell as it was.", "In our tests the cohesive energies of 22 transition metals missed by 0.4 eV per atom on average, and a compound carries its elements' errors in proportion.", "The states at the Fermi level are averaged over about 0.1 eV.", "A label such as Fe1 counts that element's sites, in the structure's order.", "The formation energy is relative to ferromagnetic bcc Fe and diamond Si.", "Our list of phases has no other structure of this formula, so none was compared.", "r²SCAN puts the magnetic metals Cr, Fe and Co too low in energy beside many of their compounds, so one that has been made can seem unstable, most of all where that element is among its competing phases. In our tests, the formation energies of CoSb, Co₂P, Zr₂Co, HfCo₂, FeGe, FeSi and Cr₃Si lay about 0.1 to 0.2 eV per atom above measured ones, but those of Pt's alloys with Cr or Fe (CrPt₃, FePt, FePt₃ and Fe₃Pt) lay about as far below.", "r²SCAN can give a metal moments that are too large, or that the real one lacks, and can choose the wrong order."], "values": {"formation_energy_eV_per_atom": -0.162, "energy_above_hull_meV_per_atom": 62, "cohesive_energy_eV_per_atom": 4.83, "band_gap_eV": 0.0, "states_at_fermi_level_per_eV_per_atom": 0.65, "unenhanced_sommerfeld_coefficient_mJ_per_K2_per_mol_of_atoms": 1.53, "density_g_per_cm3": 6.86, "volume_Å3_per_atom": 11.65, "magnetic_order": "ferromagnetic", "kind_of_order_is_decided_in_this_method": true, "net_moment_μB_per_formula_unit": 74.25, "dimensions_of_bonding": 3, "is_polar": false, "nearest_neighbours_Å": {"Fe–Si": 2.33, "Fe–Fe": 2.45}, "neighbours": {"Fe1": "5 Si (3 at 2.40 and 2 at 2.50 Å) and 6 Fe at 2.60 Å", "Fe2": "4 Si (1 at 2.41 and 3 at 2.51 Å) and 7 Fe (3 at 2.46, 1 at 2.51 and 3 at 2.54 Å)", "Fe3": "4 Si (3 at 2.38 and 1 at 2.49 Å) and 9 Fe (3 at 2.48, 3 at 2.66 and 3 at 2.98 Å)", "Fe4": "9 Fe (3 at 2.45, 3 at 2.77 and 3 at 2.82 Å) and 4 Si (3 at 2.47 and 1 at 2.48 Å)", "Fe5": "4 Si at 2.33 to 2.42 Å and 8 Fe at 2.52 to 2.73 Å [anticuboctahedron]", "Fe6": "4 Si at 2.39 to 2.50 Å and 9 Fe at 2.46 to 2.77 Å", "Fe7": "8 Fe (7 at 2.48 to 2.62 and 1 at 2.98 Å) and 5 Si at 2.51 to 2.80 Å", "Fe8": "8 Fe at 2.45 to 2.82 Å and 4 Si (2 at 2.50, 1 at 2.51 and 1 at 2.87 Å)", "Si1": "11 Fe at 2.33 to 2.60 Å", "Si2": "10 Fe (3 at 2.35, 1 at 2.49 and 6 at 2.50 Å)", "Si3": "10 Fe at 2.39 to 2.68 Å", "Si4": "11 Fe at 2.38 to 2.80 Å", "Si5": "12 Fe (10 at 2.44 to 2.51 and 2 at 2.87 Å)"}, "shortest_distances_of_other_pairs_Å": {"Si–Si": 3.46}, "lowest_mixture_of_other_formulas": [{"formula": "Fe3Si", "space_group": "Pm-3n", "share_of_atoms": 0.884, "formation_energy_eV_per_atom": -0.217, "structure_is_from": "our own calculations"}, {"formula": "FeSi", "space_group": "P2_13", "share_of_atoms": 0.116, "formation_energy_eV_per_atom": -0.276, "structure_is_from": "the Materials Project"}], "energy_above_that_mixture_meV_per_atom": 62}, "structure": {"cell": {"a": 6.846, "c": 12.341}, "sites": [["Fe", "1a", 0, 0, 0], ["Fe", "2c", 0, 0, 0.3981], ["Fe", "2d", "1/3", "2/3", 0.0674], ["Fe", "2d", "1/3", "2/3", 0.5651], ["Fe", "6g", 0.0204, 0.35, 0.1934], ["Fe", "6g", 0.0225, 0.6966, 0.6974], ["Fe", "6g", 0.0309, 0.683, 0.8988], ["Fe", "6g", 0.0444, 0.3918, 0.3982], ["Si", "2c", 0, 0, 0.2025], ["Si", "2d", "1/3", "2/3", 0.2691], ["Si", "2d", "1/3", "2/3", 0.7662], ["Si", "3e", 0.3503, 0, 0], ["Si", "3f", 0.6829, 0, 0.5]], "relaxed_in": "r²SCAN", "before_relaxation": {"source": "a guess, made by putting other elements into another crystal's structure, and relaxing or resizing it with learned potentials", "space_group": "P321", "cell": {"a": 6.817, "c": 12.222}, "sites": [["Fe", "1a", 0, 0, 0], ["Fe", "2c", 0, 0, 0.3985], ["Fe", "2d", "1/3", "2/3", 0.0582], ["Fe", "2d", "1/3", "2/3", 0.5573], ["Fe", "6g", 0.015, 0.348, 0.1918], ["Fe", "6g", 0.0208, 0.6959, 0.6961], ["Fe", "6g", 0.0227, 0.6786, 0.8975], ["Fe", "6g", 0.0386, 0.3874, 0.3962], ["Si", "2c", 0, 0, 0.2025], ["Si", "2d", "1/3", "2/3", 0.2621], ["Si", "2d", "1/3", "2/3", 0.7628], ["Si", "3e", 0.3466, 0, 0], ["Si", "3f", 0.6852, 0, 0.5]]}}, "notes_on_the_results": {"notes": ["The Fe₃Si in the mixture lies 15 meV per atom below a measured form, which is in space group Fm-3m (COD 9015475).", "The relaxed crystal is itself among the listed phases, one built by analogy with a form of Ni₃₁Si₁₂."]}, "run_times": {"relaxation_and_ground_state": ["The learned potential PET-OMat, first guess at the structure, which DFT may not use (43 atoms): 9 s on 4 vCPUs (AMD EPYC).", "r²SCAN single point, 48 runs: from 30 s (43 atoms, 36 k-points, spin-polarised) to 4.3 min (86 atoms, 72 k-points, spin-polarised, light settings) on 16 vCPUs, summing to 95 min.", "r²SCAN relaxation, 5 runs (spin-polarised): from 2.7 min (43 atoms, 108 k-points, 9 steps) to 10 min (86 atoms, 72 k-points, 7 steps) on 16 vCPUs (Intel Xeon), summing to 28 min.", "r²SCAN single point with band energies (43 atoms, 256 k-points, bands at 68 k-points, spin-polarised): 5.6 min on 16 vCPUs (Intel Xeon).", "Together these used 34 vCPU-hours."]}}